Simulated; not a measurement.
{"formula": "BaAg2CrS4", "space_group": "I222", "property": "magnetocrystalline anisotropy and orbital moments", "method": {"name": "r²SCAN with spin–orbit coupling, in the projected form, by second variation", "program": "dft", "known_error": "Our tests hardly cover such a crystal, and so don't give its error. r²SCAN has no unique form for spins that can tilt. On 60 random magnets with small cells, in the DFT code but with older PAW data and coarser k-meshes, the spin–orbit part in its multicollinear form, which we trust less, differed from the projected form's by a median of 21%, and had the other sign for 6. In the projected form, second variation came within 10% of self-consistent runs for 56 of the 58 of those that had both."}, "notes": ["These values belong to the calculated collinear order, which may well not be the real one, and another order would have others.", "The anisotropy is for 0 K, and includes the dipolar energy. We haven't tested the orbital moments against measurements.", "The remaining notes are on the crystal's structure and ground state.", "r²SCAN can choose the wrong magnetic order, or give one to a crystal that really has none."], "caution": "Some of these results are doubtful; see the notes after them.", "structure": {"cell": {"a": 6.543, "b": 7.079, "c": 8.098}, "sites": [["Ag", "4i", 0, 0, 0.3138], ["Ba", "2b", 0.5, 0, 0], ["Cr", "2d", 0, 0.5, 0], ["S", "8k", 0.1844, 0.3134, 0.1577]], "relaxed_in": "r²SCAN", "starting_structure": "a calculated one from the Open Quantum Materials Database"}, "values": {"anisotropy_constant_MJ_per_m3": 0.044, "anisotropy_energy_meV_per_magnetic_atom": 0.052, "easy_axis": "c", "hard_axis": "b", "direction_is_clear_of_the_known_error": null, "spin_magnetisation_T": 0.12, "orbital_moments_μB": {"spins along c": {"Ag": 0.004, "Cr": -0.021}, "spins along a": {"Ag": 0.002, "Cr": -0.018}}}, "ground_state": {"method": "r²SCAN", "program": "dft", "energy_above_hull_meV_per_atom": 73, "magnetic_order": "ferromagnetic", "kind_of_order_is_decided_in_this_method": false}, "notes_on_the_results": {"notes": ["These values may be far off, even in sign, since it is an insulator whose Cr has 2 of one spin's d orbitals, and none of the other's, over 80% full.", "Spin–orbit coupling is added to the collinear state by second variation. In r²SCAN the spin moments within atomic spheres are Cr 1.89, S −0.04 μB. Without spin–orbit coupling, and on a rough k-mesh, the gap is about 0.2 eV.", "The easiest direction comes out as c. Spins along a cost 0.052 meV per magnetic atom more, and along b, the hardest, 0.087. The barrier between the first two is K = 0.044 MJ/m³. In our tests on insulators semilocal functionals have missed by as much as this K, so which direction is easiest is in some doubt.", "In meV per magnetic atom, the energy along a less that along c is made of +0.052 from spin–orbit coupling in second variation and +0.000 from the dipolar fields between the atoms (without a sample's shape). Half the change in each element's spin–orbit energy is Ag +0.026, Ba −0.001, Cr +0.014, S +0.012. That splits what two elements cause together equally between them, and would add up to the first part if second order were exact.", "Orbital moments are means over a site's atoms, projected on orthogonalised (Löwdin) atomic orbitals, in second variation, and positive where parallel to the atom's spin.", "The anisotropy field 2|K|/M would be 0.89 T and the hardness 1.90, but no field, magnetic hardness or energy product is given as a value where μ₀M is under 0.2 T.", "The dipolar part is summed over the spin density of the run without spin–orbit coupling. It leaves out each atom's field on itself, taking an atom to be all the points that lie nearest to it. With touching spheres as the atoms, it would be −0.001 meV per magnetic atom, in place of +0.000.", "In its projected form, r²SCAN sees the spin density only along the direction that is being tested, so a tilt of the spins away from that direction has no exchange field.", "The finest k-mesh has 768 points, with a smearing of 0.05 eV. The directions are compared by their free energies at that smearing. The PAW data and the cutoff, of 528 eV, are the defaults of the DFT code.", "The remaining notes are on the crystal's structure and ground state.", "The magnetic order is undecided, since the lowest states are too close to rank with confidence.", "Calculated moments can open a gap as narrow as this crystal's in one that is really a metal, as r²SCAN's do in TaSe₂, though a real gap may also be wider."]}, "run_times": {"this_property": ["r²SCAN single point (8 atoms, 96 k-points, spin-polarised): 24 s on 4 vCPUs (Intel Xeon).", "NumPy and SciPy, dipolar sum over the spin density: 4 s on 4 vCPUs (Intel Xeon).", "r²SCAN single point with force-theorem magnetic anisotropy, continued from the converged state, 2 runs (8 atoms, 96 k-points, spin-polarised): 50 s and 2.4 min (768-point k-mesh for the non-self-consistent bands) on 4 vCPUs (Intel Xeon).", "Together these used 15 vCPU-minutes."]}}